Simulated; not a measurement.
{"material": "amorphous SiO₂/largely crystalline HfO₂ with an oxide layer of 75% Sr and 25% In", "family": "dipole layers between amorphous silica and largely crystalline hafnia", "design": {"dopant": "Sr", "codopant": "In", "share": 25}, "added_cations_1e14_per_cm2": {"In": 1.81, "Sr": 5.44}, "method": "Learned potentials made this structure. NEP89 quenched the two films, and PET-MAD relaxed them, and then, with every mass set to 25 u, melted the middle of the stack at 5000 K, held it at 3200 K for 4.5 ps, cooled it to 1400 K in 9 ps and then to 100 K, and relaxed it. r²SCAN at 500 eV (PAW, Γ point, dipole correction) then relaxed it for up to 12 steps, towards 0.12 eV/Å. Atoms tagged 0 stayed where the potentials put them, and those tagged 2 moved as one body. The undoped stacks' and crystalline oxides' values were calculated beforehand in the DFT code, with the same PAW files. A threshold shift is the vacuum step of a blank, which is the same stack with a layer of HfO₂, less this stack's.", "check_against_measurements": "This method missed its check: for six elements, differences between mean shifts were 0.32 V off, where 0.25 was allowed and predicting no change gives 0.44. That supports a large change's direction, and not its size. The other quantities are unchecked. No measured shift was compared for In. Measured with Sr alone, in other stacks: the most negative of five caps of unknown dose (Kirsch et al., Applied Physics Letters, 2008), whose shifts were 0.25 to 0.6 V in size (Sivasubramani et al., VLSI Symposium 2007).", "limits": "There is no silicon channel, gate metal or fixed charge, and the layer was put at the interface by hand. The potentials have no explicit long-range electrostatics. PET-MAD's energies favour large dipoles more than r²SCAN's do, so it probably exaggerates differences between layers. The slab's free faces can set its gap. The melt's height is fixed by an assumed volume for each oxide, which the added thickness mostly repeats.", "note": "This is one small glass. Its step scatters from glass to glass by 0.6 to 1.2 V, depending on the layer, so only the mean of many is a prediction. A state's shares are as the DFT code divides it among the atoms, and another division would give other shares.", "zero_of_the_shifts": "The blank only adds HfO₂ to HfO₂, which should shift nothing, yet its vacuum step lies 0.26 ± 0.05 V from that of the stack with no layer, for an unknown cause. So the zero of these shifts is unsure by about that much, and those from the blank were mostly more negative than the measured ones.", "threshold_shift_of_all_cells_V": {"mean": -1.067, "standard_error": 0.08, "cells": 127, "mean_from_the_stack_with_no_layer": -0.805}, "r2SCAN": {"vacuum_step_hafnia_less_silica_eV": -0.975, "slab_gap_eV": 4.024, "highest_filled_state_shares": {"O": 0.95, "Si": 0.0, "Hf": 0.04, "Sr": 0.0, "In": 0.0}, "lowest_empty_state_shares": {"O": 0.58, "Si": 0.03, "Hf": 0.16, "Sr": 0.1, "In": 0.13}, "threshold_shift_V": -0.882, "largest_force_left_eV_per_angstrom": 0.598, "dopants": {"In": {"effective_coordination_number": 4.98, "oxygen_bond_angstrom": 2.148, "share_of_its_oxygens_on_Si": 0.4, "share_of_its_oxygens_on_Hf": 0.7}, "Sr": {"effective_coordination_number": 4.65, "oxygen_bond_angstrom": 2.529, "share_of_its_oxygens_on_Si": 0.68, "share_of_its_oxygens_on_Hf": 0.36}}, "Si_O_Si_bridges": 42, "oxygens_on_one_Si": 12, "O_O_bonds": 0}, "structure_from_the_learned_potentials": {"cell_angstrom": [10.5, 10.5, 29.0], "elements": "O O Si O Si O O O O O Si Si O O O O O O O Si O O Si O O O O O Si O O O O Si O Si O Si O O Si O O O Si O O O Si O Si Si Si Si Si O O O O O O O O O Si Si Si Si O Si O Si Hf O O O Hf Hf O O O O O O Hf Hf O O O O O O O O O O O O O O O Hf Hf O O Hf Hf O O Hf Hf O O O Hf O O Hf Hf Hf O Hf O O O O O Hf O O Hf Hf O Hf O O O O Hf Hf O O Hf Hf Sr Sr O O O Sr O In O Sr Sr In O O O O Sr", "tags": "00010011011110000011101100110101000001010110010010111111110011111000000011221221212122212111122122222211211112222122112211212112221121111212111211111111111111111", "positions_angstrom": [[3.497, 2.172, 6.168], [4.709, 10.22, 8.495], [0.591, 2.062, 8.53], [7.62, 2.606, 9.456], [2.102, 1.363, 6.178], [1.678, 7.81, 5.07], [0.654, 2.078, 10.136], [1.617, 6.49, 12.497], [9.574, 1.588, 8.186], [8.842, 0.023, 10.068], [7.097, 4.124, 9.609], [0.387, 5.681, 11.838], [6.026, 4.129, 10.81], [1.025, 2.388, 5.513], [9.637, 4.157, 6.261], [4.038, 8.484, 5.722], [7.383, 0.137, 8.137], [5.687, 0.768, 6.328], [4.568, 8.083, 10.795], [4.456, 5.392, 14.195], [10.491, 6.162, 10.32], [10.448, 8.305, 8.803], [4.653, 1.004, 9.487], [8.226, 5.141, 10.185], [1.365, 6.654, 7.451], [8.922, 6.267, 7.882], [8.45, 7.807, 10.102], [2.313, 7.753, 9.728], [2.509, 8.99, 5.828], [10.498, 9.137, 11.417], [2.26, 10.498, 5.303], [3.233, 1.103, 10.283], [4.19, 7.248, 8.099], [8.236, 1.189, 9.005], [9.948, 6.637, 5.535], [6.011, 10.142, 7.469], [7.526, 5.428, 5.841], [3.875, 7.194, 9.694], [5.747, 3.474, 6.243], [6.513, 9.916, 12.659], [4.978, 2.168, 6.782], [9.596, 5.769, 12.881], [0.782, 4.127, 11.717], [4.911, 2.234, 8.426], [9.001, 5.64, 6.39], [8.269, 7.841, 13.677], [5.216, 6.1, 6.203], [1.629, 1.094, 7.726], [0.444, 2.552, 11.689], [0.963, 3.523, 7.89], [4.56, 4.676, 11.262], [9.095, 6.38, 9.506], [5.861, 0.822, 12.323], [3.237, 1.836, 11.752], [9.238, 6.729, 14.257], [3.922, 5.604, 10.116], [3.685, 3.372, 11.568], [1.761, 1.796, 12.433], [6.573, 4.87, 8.296], [2.074, 9.091, 7.381], [6.643, 2.001, 13.012], [5.778, 0.989, 10.642], [9.611, 2.19, 12.45], [4.192, 0.933, 12.71], [9.615, 9.048, 10.097], [6.244, 4.941, 6.689], [4.938, 7.596, 6.731], [1.471, 7.997, 8.376], [6.199, 8.6, 7.003], [1.042, 6.544, 5.852], [1.518, 5.007, 5.568], [0.704, 3.779, 6.288], [8.335, 6.84, 17.553], [1.464, 8.113, 19.818], [6.426, 6.573, 22.115], [9.926, 4.05, 21.925], [7.665, 3.189, 19.227], [8.176, 5.458, 22.407], [8.172, 9.337, 23.861], [7.623, 5.228, 19.806], [6.426, 4.048, 21.923], [2.907, 10.496, 18.121], [2.926, 6.572, 22.116], [0.421, 2.405, 16.886], [4.675, 5.458, 22.407], [1.174, 0.21, 22.393], [8.179, 6.898, 23.927], [9.768, 7.561, 18.814], [9.925, 1.329, 22.107], [10.415, 10.24, 18.006], [9.525, 2.557, 19.233], [1.377, 5.283, 20.207], [5.004, 3.535, 18.76], [4.673, 9.338, 23.864], [4.676, 6.897, 23.93], [4.368, 2.309, 16.476], [6.423, 9.301, 21.911], [4.674, 4.084, 23.876], [9.926, 6.575, 22.105], [4.674, 1.642, 23.921], [9.926, 9.304, 21.909], [6.426, 8.047, 23.497], [6.043, 6.523, 19.548], [4.612, 0.204, 20.268], [2.926, 9.298, 21.91], [9.751, 3.992, 16.48], [0.682, 1.569, 18.692], [2.505, 2.447, 19.038], [4.604, 8.163, 19.376], [1.175, 5.458, 22.406], [9.926, 8.046, 23.492], [1.176, 4.084, 23.878], [1.175, 1.641, 23.924], [4.552, 5.533, 20.368], [2.926, 8.047, 23.498], [2.925, 1.325, 22.105], [0.536, 4.304, 15.042], [1.154, 6.513, 18.613], [9.926, 2.791, 23.505], [6.425, 2.79, 23.503], [3.824, 6.831, 14.697], [0.189, 8.992, 16.326], [8.174, 4.084, 23.879], [5.557, 10.203, 17.714], [2.924, 4.048, 21.922], [7.739, 3.619, 17.246], [1.698, 7.808, 16.984], [4.674, 0.209, 22.391], [1.171, 6.897, 23.927], [6.425, 1.325, 22.109], [4.486, 1.44, 18.244], [3.115, 4.291, 19.63], [8.175, 1.642, 23.925], [3.019, 9.391, 19.785], [1.097, 0.151, 20.269], [6.566, 1.536, 19.123], [0.504, 10.236, 14.907], [1.174, 9.336, 23.863], [10.041, 9.265, 19.807], [8.175, 0.212, 22.392], [7.279, 8.063, 19.006], [3.204, 4.384, 14.332], [6.412, 9.918, 19.487], [2.925, 2.791, 23.501], [4.245, 8.181, 16.857], [9.034, 10.324, 13.244], [5.797, 4.861, 14.913], [8.63, 5.657, 15.383], [0.18, 7.328, 14.792], [6.608, 7.735, 11.975], [4.935, 5.554, 12.59], [5.585, 4.087, 16.816], [8.772, 8.314, 16.426], [2.282, 8.79, 12.071], [7.799, 3.906, 13.117], [1.765, 5.947, 14.627], [2.793, 5.447, 18.032], [6.197, 6.17, 17.572], [8.325, 10.297, 20.21], [10.059, 5.465, 17.678], [2.18, 2.267, 15.158]]}, "structure_after_r2SCAN": {"cell_angstrom": [10.5, 10.5, 29.0], "elements": "O O Si O Si O O O O O Si Si O O O O O O O Si O O Si O O O O O Si O O O O Si O Si O Si O O Si O O O Si O O O Si O Si Si Si Si Si O O O O O O O O O Si Si Si Si O Si O Si Hf O O O Hf Hf O O O O O O Hf Hf O O O O O O O O O O O O O O O Hf Hf O O Hf Hf O O Hf Hf O O O Hf O O Hf Hf Hf O Hf O O O O O Hf O O Hf Hf O Hf O O O O Hf Hf O O Hf Hf Sr Sr O O O Sr O In O Sr Sr In O O O O Sr", "tags": "00010011011110000011101100110101000001010110010010111111110011111000000011221221212122212111122122222211211112222122112211212112221121111212111211111111111111111", "positions_angstrom": [[3.497, 2.172, 6.168], [4.709, 10.22, 8.495], [0.591, 2.062, 8.53], [7.658, 2.604, 9.45], [2.102, 1.363, 6.178], [1.678, 7.81, 5.07], [0.663, 2.007, 10.125], [1.862, 6.364, 12.269], [9.574, 1.588, 8.186], [8.83, 0.01, 10.054], [7.074, 4.094, 9.585], [0.519, 5.67, 11.702], [5.878, 3.929, 10.604], [1.025, 2.388, 5.513], [9.637, 4.157, 6.261], [4.038, 8.484, 5.722], [7.383, 0.137, 8.137], [5.687, 0.768, 6.328], [4.654, 8.136, 10.714], [5.093, 5.86, 13.98], [10.525, 6.116, 10.2], [10.448, 8.305, 8.803], [4.696, 1.005, 9.49], [8.185, 5.115, 10.206], [1.365, 6.654, 7.451], [8.922, 6.267, 7.882], [8.448, 7.781, 10.107], [2.32, 7.784, 9.72], [2.509, 8.99, 5.828], [10.439, 9.124, 11.426], [2.26, 10.498, 5.303], [3.29, 1.227, 10.269], [4.19, 7.248, 8.099], [8.236, 1.189, 9.005], [9.948, 6.637, 5.535], [6.011, 10.142, 7.469], [7.526, 5.428, 5.841], [3.878, 7.231, 9.699], [5.747, 3.474, 6.243], [6.614, 10.195, 12.895], [4.978, 2.168, 6.782], [9.748, 5.928, 12.73], [0.687, 4.081, 11.606], [4.911, 2.234, 8.426], [9.001, 5.64, 6.39], [8.364, 7.941, 13.673], [5.216, 6.1, 6.203], [1.629, 1.094, 7.726], [0.457, 2.496, 11.672], [0.963, 3.523, 7.89], [4.591, 4.696, 11.191], [9.072, 6.358, 9.514], [5.906, 1.016, 12.35], [3.254, 1.931, 11.73], [9.551, 6.958, 14.049], [3.885, 5.628, 10.096], [3.632, 3.508, 11.734], [1.792, 1.821, 12.397], [6.573, 4.87, 8.296], [2.074, 9.091, 7.381], [6.525, 2.36, 12.883], [5.815, 0.921, 10.656], [9.626, 2.114, 12.433], [4.223, 1.076, 12.728], [9.592, 9.028, 10.083], [6.244, 4.941, 6.689], [4.938, 7.596, 6.731], [1.471, 7.997, 8.376], [6.199, 8.6, 7.003], [1.042, 6.544, 5.852], [1.518, 5.007, 5.568], [0.704, 3.779, 6.288], [9.398, 6.848, 17.244], [2.815, 8.256, 18.938], [7.677, 6.742, 21.531], [11.177, 4.219, 21.341], [8.454, 3.509, 18.885], [9.427, 5.627, 21.823], [9.422, 9.506, 23.277], [8.812, 5.611, 19.245], [7.677, 4.218, 21.339], [4.35, 10.59, 17.43], [4.176, 6.741, 21.533], [1.392, 2.448, 16.5], [5.926, 5.628, 21.823], [2.425, 0.379, 21.809], [9.43, 7.067, 23.343], [11.053, 7.683, 18.178], [11.176, 1.498, 21.523], [11.511, 10.406, 17.526], [10.366, 2.963, 18.634], [2.586, 5.473, 19.669], [6.16, 3.546, 18.467], [5.924, 9.507, 23.281], [5.926, 7.066, 23.346], [5.436, 2.646, 16.066], [7.674, 9.47, 21.328], [5.925, 4.253, 23.292], [11.177, 6.744, 21.521], [5.924, 1.811, 23.338], [11.177, 9.473, 21.326], [7.677, 8.216, 22.914], [7.155, 6.921, 19.192], [5.831, 0.447, 19.674], [4.176, 9.468, 21.327], [10.546, 3.93, 16.264], [1.505, 1.823, 18.364], [3.264, 2.703, 18.614], [5.906, 8.499, 18.88], [2.425, 5.627, 21.822], [11.177, 8.215, 22.908], [2.427, 4.253, 23.294], [2.426, 1.81, 23.34], [5.768, 5.68, 19.795], [4.176, 8.216, 22.914], [4.175, 1.494, 21.522], [1.044, 4.299, 14.635], [2.353, 6.533, 17.942], [11.176, 2.96, 22.921], [7.676, 2.96, 22.919], [4.955, 7.464, 14.124], [0.963, 9.049, 15.898], [9.425, 4.253, 23.296], [7.022, 10.405, 17.102], [4.174, 4.217, 21.338], [8.511, 3.9, 16.892], [2.388, 7.503, 16.038], [5.924, 0.378, 21.807], [2.421, 7.066, 23.343], [7.676, 1.494, 21.525], [5.861, 1.498, 17.631], [4.244, 4.35, 19.163], [9.426, 1.811, 23.342], [4.215, 9.646, 19.161], [2.327, 0.248, 19.685], [7.801, 1.659, 18.618], [1.162, 10.189, 14.403], [2.425, 9.506, 23.28], [11.266, 9.344, 19.233], [9.426, 0.381, 21.808], [8.592, 8.29, 18.675], [3.807, 5.013, 14.494], [7.721, 10.115, 18.995], [4.176, 2.96, 22.917], [5.901, 8.518, 16.145], [9.172, 10.304, 13.292], [6.459, 5.241, 14.605], [9.358, 5.931, 15.341], [0.544, 7.639, 14.184], [6.489, 7.971, 12.133], [5.286, 5.586, 12.351], [6.364, 4.53, 16.531], [9.576, 8.501, 16.143], [2.108, 8.907, 12.316], [8.014, 4.026, 12.95], [2.054, 6.113, 14.398], [4.062, 5.479, 17.492], [7.189, 6.489, 17.233], [9.637, 10.545, 19.672], [11.169, 5.446, 17.283], [3.211, 2.624, 14.901]]}, "run_times": ["melt and quench of 2 cells with the learned potential PET-MAD, 64 runs (161 atoms): 3,834 to 8,552 s each on 4 vCPUs (AMD EPYC).", "r²SCAN relaxation, 128 runs (161 atoms): 103 to 1,333 s each on 16 vCPUs (AMD EPYC, Intel Xeon).", "HSE06 single point, 4 runs (161 atoms): 414 to 574 s each on 16 vCPUs (AMD EPYC)."]}